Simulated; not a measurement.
{"formula": "Co(AsF3)2(AsF6)2", "space_group": "P2_1/c", "property": "orbital make-up of the electronic states", "method": {"name": "r²SCAN+U+rVV10 (U = 2.3 eV on Co), with Löwdin's projections of the states", "program": "our DFT code", "known_error": "In our tests on eleven compounds of Cr to Ni, VASP's U, which acts on other orbitals than our DFT code's, gave the d states 1 to 9 points more of the valence edge, in one made the lowest empty state another band's, and moved the d states' centre up by up to 0.4 eV and the anion's p down by up to 0.6 in the five where those were compared, while another choice of orbitals often changes a share by 10 to 60% of itself."}, "notes": ["Our DFT code projects the states on free atoms' orbitals, made orthogonal by Löwdin's method, and our own script averages over energy, so counts and shares are approximate.", "A shell's centre is the mean energy of the middle 80% of its filled states, over all its element's atoms, and its marks are the means around their 10% and 90% points. Its count includes its share of the bonds, so a formally empty shell has one too.", "What a shell has below the lowest energy that is counted, as in the 2s bands of N, O and F, is left out, so its count can be short.", "Energies are from the valence-band top, and states are counted down to −12 eV, or −17 for As 4s. A shell may have gaps between its marks, so its centre is a mean and needn't be a level. Weight in a distant band can pull a mark far out, and the centre too.", "The U lowers the filled states of the shell that it acts on and raises the empty ones, so these figures depend on its size.", "The shares of the highest filled and the lowest empty state are means over any states that are degenerate with them. Those within 0.3 eV can differ, since a flatter band nearby can outweigh that state.", "The rest of the states lies in shells that aren't named, such as most elements' outer s, or in no orbital, as between the atoms. Most metals' empty p shells aren't projected on, so their neighbours' counts and shares take in part of that weight.", "The remaining notes are on the crystal's structure and ground state.", "In our tests on five chlorides and bromides, the gap in r²SCAN with a U was up to 1.5 eV too narrow. We have tested no fluoride, whose gap may be several eV too narrow.", "r²SCAN+U+rVV10 can choose the wrong magnetic order, or give one to a crystal that really has none."], "caution": "The crystal's structure or ground state is in some doubt; see the notes after the results.", "structure": {"cell": {"a": 7.111, "b": 12.17, "c": 9.783, "beta": 133.21}, "sites": [["Co", "2a", 0, 0, 0], ["As", "2b", 0.5, 0, 0], ["As", "2d", 0.5, 0, 0.5], ["As", "4e", 0.0831, 0.2083, 0.5542], ["F", "4e", 0.0239, 0.1581, 0.9465], ["F", "4e", 0.0552, 0.7499, 0.3641], ["F", "4e", 0.2039, 0.0392, 0.2714], ["F", "4e", 0.2143, 0.0447, 0.7843], ["F", "4e", 0.3283, 0.5437, 0.5632], ["F", "4e", 0.3283, 0.5432, 0.0553], ["F", "4e", 0.3889, 0.2464, 0.7536], ["F", "4e", 0.4549, 0.6265, 0.4059], ["F", "4e", 0.4805, 0.6288, 0.92]], "relaxed_in": "r²SCAN+U+rVV10 (U = 2.3 eV on Co)", "starting_structure": "a calculated one from the Materials Project"}, "values": {"filled_shells": {"Co 3d": {"electrons_per_atom": 7.1, "centre_eV": -1.96, "lower_mark_eV": -5.1, "upper_mark_eV": 0.0}, "As 4s": {"electrons_per_atom": 1.1, "centre_eV": -7.27, "lower_mark_eV": -10.2, "upper_mark_eV": -0.8}, "As 4p": {"electrons_per_atom": 1.1, "centre_eV": -4.75, "lower_mark_eV": -6.9, "upper_mark_eV": -0.9}, "F 2p": {"electrons_per_atom": 5.5, "centre_eV": -3.41, "lower_mark_eV": -6.4, "upper_mark_eV": -1.8}}, "shares_within_0.3_eV_of_the_valence_band_top_percent": {"Co 3d": 86, "F 2p": 12, "As 4p": 1, "As 4s": 1}, "shares_within_0.3_eV_of_the_conduction_band_bottom_percent": {"Co 3d": 96, "F 2p": 3}, "shares_of_the_highest_filled_state_percent": {"Co 3d": 83, "F 2p": 14, "As 4p": 1, "As 4s": 1}, "shares_of_the_lowest_empty_state_percent": {"Co 3d": 96, "F 2p": 3, "the rest": 1}, "other_spins_edge_below_the_valence_band_top_eV": 0.45, "other_spins_edge_above_the_conduction_band_bottom_eV": 0.89, "top_and_bottom_have_opposite_spins": false}, "ground_state": {"method": "r²SCAN+U+rVV10", "program": "our DFT code", "energy_above_hull_meV_per_atom": 0, "magnetic_order": "ferromagnetic", "kind_of_order_is_decided_in_this_method": false}, "notes_on_the_results": {"notes": ["The remaining notes are on the crystal's structure and ground state.", "The magnetic order is undecided, since the lowest states are too close to rank with confidence. The spins lie 7.1 Å or more apart and hardly couple, so they would be paramagnetic at all but the lowest temperatures.", "The electrons with a U may settle in several states, and this is the lowest that a search found in this cell."]}, "run_times": {"this_property": ["Our DFT code, r²SCAN+U+rVV10 single point with density of states (46 atoms, 48 k-points, 320-point k-mesh for the density of states, spin-polarised): 4.5 min on 16 vCPUs (AMD EPYC)."]}}